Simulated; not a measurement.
{"series": "Selective deposition: a molecule's loss from a layer of Si(nBu)(OH)₃ [butyltrihydroxysilane] on each surface, by H₂ [hydrogen]", "what_changes": "the surface", "about": "These values are gathered from the members' own records, and the series may have further members that aren't given here. A pair of members is compared in the methods that have both. The methods disagree on it if two put it in opposite orders, each by more than any stated margin, and it's otherwise too close to tell if one is within that margin. Signs are counted likewise. A percentage is null where the mean size is within the margin. Agreement between methods doesn't show that they're right.", "quantities": [{"quantity": "the energy of the fastest reaction's top, from the reactants, in eV", "methods_and_checks": ["Each member is the first loss from one small, full layer, of a molecule from its better-held half (or of the nearest pairs, for a disulfide). A molecule's going back as it came is left out of the losses by heat. Which sorts were searched depends on what lies near those molecules, such as a proton of the face's, so a difference between members may be their packings' doing. A lower path, or another reaction altogether, may exist. Plane-wave PAW DFT on slabs in the DFT code. Learned potentials proposed the structures, r²SCAN+rVV10 converged them, and any other method is a single point on those. Energies have no zero-point terms. The fastest of the searched reactions is taken for each member, by transition-state theory at 250 °C and 10 Pa, so its sort can change along the series. No rate can exceed the gas's collisions with a site. A star marks what is bound to the surface, and an amorphous face is one small patch, whose sites may not be typical. A product can fall back until its by-product leaves, or until a further step uses it up, which is assumed to take a second. An H atom that splits off an arriving molecule on a metal is assumed not to return. This method's transition states missed our check against measurements: r²SCAN+rVV10 put 18 of 19, mostly of small molecules on silicon and metals, lower against the gas than experiments do, and was off by 0.38 eV on average (76% of their mean size, or 3.7 decades in a rate at 250 °C), and rev-vdW-DF2 by 0.30 eV (59%). A second check judged r²SCAN+rVV10's mean errors by pass marks that we fixed beforehand. Its measurements are mostly of small molecules, and its desorptions mostly of weakly bound ones, near 200 K. The 55 free-energy barriers to desorption from metals were 22% off, mostly too high, which passes, but is no better than guessing one value for all (rev-vdW-DF2 was 30% off, mostly too low, and misses). Without Au and Ag r²SCAN+rVV10's error is 32%, which would miss. The 31 on bare oxides and graphite were 18% off, which passes (rev-vdW-DF2 was 29% off, and misses). The 20 prefactors of desorption were 1.5 decades off, mostly too high, which only just passes, but is no better than guessing one value for all. The 16 free-energy barriers to a first reaction on metals were 26% off, mostly too low, which misses (rev-vdW-DF2 was 26% off, mostly too low, and misses). The 14 free-energy barriers to a layer's decomposition on metals were 51% off, mostly too high, which misses, and is no better than guessing one value for all (rev-vdW-DF2 was 50% off, and misses). The worst was four times too high, in a perfect layer that left its fragments no free site, and 3 more layers gave no value. The 10 chances that a precursor reacts at a collision were 4.2 decades off, too high in 8, which misses, and is no better than guessing one value for all (rev-vdW-DF2 was 4.0 decades off, too high in 8, and misses). About half of those references are our estimates from the dose that saturates a face, whereas the calculation is for its best site. The 12 chances that H₂ or CH₄ reacts at a collision with a metal were 1.6 decades off, too high in 12, which passes (rev-vdW-DF2 was 1.0 decades off, too high in 10, and passes). The 43 full layers' densities were 27% off, which misses. On metals the outcome was right for 42 of 43 molecules that react on heating, and 18 of 27 that leave whole, which misses. Another 5 of its slowest cases hadn't ended. No rate was checked for a precursor of Mo, Ru or Hf, on a native oxide, or for any precursor on a layer. These are calculated steps on ideal slabs, and no forecast of whether or where a film grows, even where the methods agree. A rule that we built on such steps called 22 of 50 published cases of selective deposition rightly (44%), where always saying “no selectivity” gets 25."], "members": [{"member": "amorphous Al₂O₃ with 7.2 OH per nm²", "note": "C₄H₁₁O₂Si* + H₂ → C₄H₁₂O₂Si + H*. In r²SCAN+rVV10 its products lie 0.81 eV above that top, which can matter more to its rate.", "r²SCAN+rVV10": 2.15, "rev-vdW-DF2": 2.13, "optB88-vdW": 2.2, "HSE06-D3(BJ)": 2.13, "ωB97M-V": 2.27}, {"member": "amorphous SiO₂ with 4.1 OH per nm²", "note": "C₄H₁₁O₂Si* + H₂ → C₄H₁₂O₂Si + H*.", "r²SCAN+rVV10": 2.55, "rev-vdW-DF2": 2.48, "optB88-vdW": 2.53, "HSE06-D3(BJ)": 2.54, "ωB97M-V": 2.65}, {"member": "amorphous Si₃N₄ with 4.3 NH₂ and 4.3 NH per nm²", "note": "C₄H₁₁O₃Si* + H₂ → Si(nBu)(OH)₃ + H*.", "r²SCAN+rVV10": 2.81, "rev-vdW-DF2": 2.77, "optB88-vdW": 2.85, "HSE06-D3(BJ)": 2.81, "ωB97M-V": 2.95}, {"member": "bare Cu(111)", "note": "C₄H₁₁O₃Si* + H₂ → Si(nBu)(OH)₃ + H*. Its saddle is very loose, or another motion's. In r²SCAN+rVV10 its products lie 0.98 eV above that top, which can matter more to its rate. Its cell is the wider one. ", "r²SCAN+rVV10": 1.14, "rev-vdW-DF2": 1.23, "optB88-vdW": 1.22}, {"member": "bare TiN(100)", "note": "C₄H₁₁O₃Si* + H₂ → Si(nBu)(OH)₃ + H*. A stretch of its way has no located saddle, and a higher one may lie there. In r²SCAN+rVV10 its products lie 0.36 eV above that top, which can matter more to its rate. Its cell is the wider one.", "r²SCAN+rVV10": 2.82, "rev-vdW-DF2": 2.82, "optB88-vdW": 2.85}, {"member": "methylated amorphous SiO₂ (a model of SiOCH), with 2.8 Si–CH₃ and 1.4 OH per nm²", "note": "C₄H₁₁O₃Si* + H₂ → Si(nBu)(OH)₃ + H*.", "r²SCAN+rVV10": 2.52, "rev-vdW-DF2": 2.51, "optB88-vdW": 2.54, "HSE06-D3(BJ)": 2.52, "ωB97M-V": 2.6}]}, {"quantity": "the fastest reaction's barrier from the bound molecule, in eV", "methods_and_checks": ["Each member is the first loss from one small, full layer, of a molecule from its better-held half (or of the nearest pairs, for a disulfide). A molecule's going back as it came is left out of the losses by heat. Which sorts were searched depends on what lies near those molecules, such as a proton of the face's, so a difference between members may be their packings' doing. A lower path, or another reaction altogether, may exist. Plane-wave PAW DFT on slabs in the DFT code. Learned potentials proposed the structures, r²SCAN+rVV10 converged them, and any other method is a single point on those. Energies have no zero-point terms. The fastest of the searched reactions is taken for each member, by transition-state theory at 250 °C and 10 Pa, so its sort can change along the series. No rate can exceed the gas's collisions with a site. A star marks what is bound to the surface, and an amorphous face is one small patch, whose sites may not be typical. A product can fall back until its by-product leaves, or until a further step uses it up, which is assumed to take a second. An H atom that splits off an arriving molecule on a metal is assumed not to return. This method's transition states missed our check against measurements: r²SCAN+rVV10 put 18 of 19, mostly of small molecules on silicon and metals, lower against the gas than experiments do, and was off by 0.38 eV on average (76% of their mean size, or 3.7 decades in a rate at 250 °C), and rev-vdW-DF2 by 0.30 eV (59%). A second check judged r²SCAN+rVV10's mean errors by pass marks that we fixed beforehand. Its measurements are mostly of small molecules, and its desorptions mostly of weakly bound ones, near 200 K. The 55 free-energy barriers to desorption from metals were 22% off, mostly too high, which passes, but is no better than guessing one value for all (rev-vdW-DF2 was 30% off, mostly too low, and misses). Without Au and Ag r²SCAN+rVV10's error is 32%, which would miss. The 31 on bare oxides and graphite were 18% off, which passes (rev-vdW-DF2 was 29% off, and misses). The 20 prefactors of desorption were 1.5 decades off, mostly too high, which only just passes, but is no better than guessing one value for all. The 16 free-energy barriers to a first reaction on metals were 26% off, mostly too low, which misses (rev-vdW-DF2 was 26% off, mostly too low, and misses). The 14 free-energy barriers to a layer's decomposition on metals were 51% off, mostly too high, which misses, and is no better than guessing one value for all (rev-vdW-DF2 was 50% off, and misses). The worst was four times too high, in a perfect layer that left its fragments no free site, and 3 more layers gave no value. The 10 chances that a precursor reacts at a collision were 4.2 decades off, too high in 8, which misses, and is no better than guessing one value for all (rev-vdW-DF2 was 4.0 decades off, too high in 8, and misses). About half of those references are our estimates from the dose that saturates a face, whereas the calculation is for its best site. The 12 chances that H₂ or CH₄ reacts at a collision with a metal were 1.6 decades off, too high in 12, which passes (rev-vdW-DF2 was 1.0 decades off, too high in 10, and passes). The 43 full layers' densities were 27% off, which misses. On metals the outcome was right for 42 of 43 molecules that react on heating, and 18 of 27 that leave whole, which misses. Another 5 of its slowest cases hadn't ended. No rate was checked for a precursor of Mo, Ru or Hf, on a native oxide, or for any precursor on a layer. These are calculated steps on ideal slabs, and no forecast of whether or where a film grows, even where the methods agree. A rule that we built on such steps called 22 of 50 published cases of selective deposition rightly (44%), where always saying “no selectivity” gets 25."], "members": [{"member": "amorphous Al₂O₃ with 7.2 OH per nm²", "note": "C₄H₁₁O₂Si* + H₂ → C₄H₁₂O₂Si + H*. In r²SCAN+rVV10 its products lie 0.81 eV above that top, which can matter more to its rate.", "r²SCAN+rVV10": 2.17, "rev-vdW-DF2": 2.13, "optB88-vdW": 2.21, "HSE06-D3(BJ)": 2.16, "ωB97M-V": 2.31}, {"member": "amorphous SiO₂ with 4.1 OH per nm²", "note": "C₄H₁₁O₂Si* + H₂ → C₄H₁₂O₂Si + H*.", "r²SCAN+rVV10": 2.62, "rev-vdW-DF2": 2.57, "optB88-vdW": 2.66, "HSE06-D3(BJ)": 2.64, "ωB97M-V": 2.75}, {"member": "amorphous Si₃N₄ with 4.3 NH₂ and 4.3 NH per nm²", "note": "C₄H₁₁O₃Si* + H₂ → Si(nBu)(OH)₃ + H*.", "r²SCAN+rVV10": 2.85, "rev-vdW-DF2": 2.8, "optB88-vdW": 2.92, "HSE06-D3(BJ)": 2.86, "ωB97M-V": 3.02}, {"member": "bare Cu(111)", "note": "C₄H₁₁O₃Si* + H₂ → Si(nBu)(OH)₃ + H*. Its saddle is very loose, or another motion's. In r²SCAN+rVV10 its products lie 0.98 eV above that top, which can matter more to its rate. Its cell is the wider one. ", "r²SCAN+rVV10": 1.17, "rev-vdW-DF2": 1.27, "optB88-vdW": 1.28}, {"member": "bare TiN(100)", "note": "C₄H₁₁O₃Si* + H₂ → Si(nBu)(OH)₃ + H*. A stretch of its way has no located saddle, and a higher one may lie there. In r²SCAN+rVV10 its products lie 0.36 eV above that top, which can matter more to its rate. Its cell is the wider one.", "r²SCAN+rVV10": 2.85, "rev-vdW-DF2": 2.86, "optB88-vdW": 2.92}, {"member": "methylated amorphous SiO₂ (a model of SiOCH), with 2.8 Si–CH₃ and 1.4 OH per nm²", "note": "C₄H₁₁O₃Si* + H₂ → Si(nBu)(OH)₃ + H*.", "r²SCAN+rVV10": 2.62, "rev-vdW-DF2": 2.61, "optB88-vdW": 2.67, "HSE06-D3(BJ)": 2.63}]}, {"quantity": "the fastest reaction's effective free-energy barrier G at 250 °C and 10 Pa, in eV, such that its rate for a site is (kT/h) exp(−G/kT)", "methods_and_checks": ["Each member is the first loss from one small, full layer, of a molecule from its better-held half (or of the nearest pairs, for a disulfide). A molecule's going back as it came is left out of the losses by heat. Which sorts were searched depends on what lies near those molecules, such as a proton of the face's, so a difference between members may be their packings' doing. A lower path, or another reaction altogether, may exist. Plane-wave PAW DFT on slabs in the DFT code. Learned potentials proposed the structures, r²SCAN+rVV10 converged them, and any other method is a single point on those. Energies have no zero-point terms. The fastest of the searched reactions is taken for each member, by transition-state theory at 250 °C and 10 Pa, so its sort can change along the series. No rate can exceed the gas's collisions with a site. A star marks what is bound to the surface, and an amorphous face is one small patch, whose sites may not be typical. A product can fall back until its by-product leaves, or until a further step uses it up, which is assumed to take a second. An H atom that splits off an arriving molecule on a metal is assumed not to return. This method's transition states missed our check against measurements: r²SCAN+rVV10 put 18 of 19, mostly of small molecules on silicon and metals, lower against the gas than experiments do, and was off by 0.38 eV on average (76% of their mean size, or 3.7 decades in a rate at 250 °C), and rev-vdW-DF2 by 0.30 eV (59%). A second check judged r²SCAN+rVV10's mean errors by pass marks that we fixed beforehand. Its measurements are mostly of small molecules, and its desorptions mostly of weakly bound ones, near 200 K. The 55 free-energy barriers to desorption from metals were 22% off, mostly too high, which passes, but is no better than guessing one value for all (rev-vdW-DF2 was 30% off, mostly too low, and misses). Without Au and Ag r²SCAN+rVV10's error is 32%, which would miss. The 31 on bare oxides and graphite were 18% off, which passes (rev-vdW-DF2 was 29% off, and misses). The 20 prefactors of desorption were 1.5 decades off, mostly too high, which only just passes, but is no better than guessing one value for all. The 16 free-energy barriers to a first reaction on metals were 26% off, mostly too low, which misses (rev-vdW-DF2 was 26% off, mostly too low, and misses). The 14 free-energy barriers to a layer's decomposition on metals were 51% off, mostly too high, which misses, and is no better than guessing one value for all (rev-vdW-DF2 was 50% off, and misses). The worst was four times too high, in a perfect layer that left its fragments no free site, and 3 more layers gave no value. The 10 chances that a precursor reacts at a collision were 4.2 decades off, too high in 8, which misses, and is no better than guessing one value for all (rev-vdW-DF2 was 4.0 decades off, too high in 8, and misses). About half of those references are our estimates from the dose that saturates a face, whereas the calculation is for its best site. The 12 chances that H₂ or CH₄ reacts at a collision with a metal were 1.6 decades off, too high in 12, which passes (rev-vdW-DF2 was 1.0 decades off, too high in 10, and passes). The 43 full layers' densities were 27% off, which misses. On metals the outcome was right for 42 of 43 molecules that react on heating, and 18 of 27 that leave whole, which misses. Another 5 of its slowest cases hadn't ended. No rate was checked for a precursor of Mo, Ru or Hf, on a native oxide, or for any precursor on a layer. These are calculated steps on ideal slabs, and no forecast of whether or where a film grows, even where the methods agree. A rule that we built on such steps called 22 of 50 published cases of selective deposition rightly (44%), where always saying “no selectivity” gets 25."], "members": [{"member": "amorphous Al₂O₃ with 7.2 OH per nm²", "note": "C₄H₁₁O₂Si* + H₂ → C₄H₁₂O₂Si + H*. In r²SCAN+rVV10 its products lie 0.81 eV above that top, which can matter more to its rate. In r²SCAN+rVV10 that rate is 10^-19.6 s⁻¹.", "r²SCAN+rVV10": 3.39, "rev-vdW-DF2": 3.28, "optB88-vdW": 3.54, "HSE06-D3(BJ)": 3.36, "ωB97M-V": 3.43}, {"member": "amorphous SiO₂ with 4.1 OH per nm²", "note": "C₄H₁₁O₂Si* + H₂ → C₄H₁₂O₂Si + H*. In r²SCAN+rVV10 that rate is 10^-22.4 s⁻¹.", "r²SCAN+rVV10": 3.68, "rev-vdW-DF2": 3.61, "optB88-vdW": 3.66, "HSE06-D3(BJ)": 3.66, "ωB97M-V": 3.78}, {"member": "amorphous Si₃N₄ with 4.3 NH₂ and 4.3 NH per nm²", "note": "C₄H₁₁O₃Si* + H₂ → Si(nBu)(OH)₃ + H*. In r²SCAN+rVV10 that rate is 10^-25.2 s⁻¹.", "r²SCAN+rVV10": 3.97, "rev-vdW-DF2": 3.92, "optB88-vdW": 4.0, "HSE06-D3(BJ)": 3.97, "ωB97M-V": 4.11}, {"member": "bare Cu(111)", "note": "C₄H₁₁O₃Si* + H₂ → Si(nBu)(OH)₃ + H*. Its saddle is very loose, or another motion's. In r²SCAN+rVV10 its products lie 0.98 eV above that top, which can matter more to its rate. In r²SCAN+rVV10 that rate is 10^-9.6 s⁻¹. Its cell is the wider one. ", "r²SCAN+rVV10": 2.35, "rev-vdW-DF2": 2.43, "optB88-vdW": 2.49}, {"member": "bare TiN(100)", "note": "C₄H₁₁O₃Si* + H₂ → Si(nBu)(OH)₃ + H*. A stretch of its way has no located saddle, and a higher one may lie there. In r²SCAN+rVV10 its products lie 0.36 eV above that top, which can matter more to its rate. In r²SCAN+rVV10 that rate is 10^-25.0 s⁻¹. Its cell is the wider one.", "r²SCAN+rVV10": 3.95, "rev-vdW-DF2": 3.95, "optB88-vdW": 3.99}, {"member": "methylated amorphous SiO₂ (a model of SiOCH), with 2.8 Si–CH₃ and 1.4 OH per nm²", "note": "C₄H₁₁O₃Si* + H₂ → Si(nBu)(OH)₃ + H*. In r²SCAN+rVV10 that rate is 10^-22.0 s⁻¹.", "r²SCAN+rVV10": 3.64, "rev-vdW-DF2": 3.63, "optB88-vdW": 3.66, "HSE06-D3(BJ)": 3.63, "ωB97M-V": 3.72}]}]}